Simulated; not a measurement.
{"formula": "CsNiRhF6", "space_group": "P312", "property": "band gap", "method": {"name": "HSE06, without phonons or spin–orbit coupling", "program": "dft", "known_error": "In our tests on 44 magnetic insulators of 3d metals, HSE06 missed the measured gap, mostly an edge of absorption, by 0.7 eV on average, and was usually too wide."}, "notes": ["The least direct gap is taken within one spin.", "HSE06's band edges were sought on its k-mesh, at points where the ground state's bands lie at or near their edges, and where its own levels pointed to a narrower gap. So a place that symmetry doesn't fix is usually taken from those bands, and is only rough.", "Excitations within a partly filled d shell can absorb light far below this gap.", "Coordinates of k are in the reciprocal axes of the conventional cell.", "The remaining notes are on the crystal's structure and ground state.", "r²SCAN+U can choose the wrong magnetic order, or give one to a crystal that really has none."], "caution": "The crystal's structure or ground state is in some doubt; see the notes after the results.", "values": {"band_gap_eV": 4.61, "gap_type": "indirect, but nearly direct", "valence_top_at": "near k = (0.64, −0.27, 0.23)", "conduction_bottom_at": "near k = (0.33, 0.33, 0.08)", "least_direct_gap_eV": 4.63, "least_direct_gap_at": "near k = (0.66, −0.32, 0.17)", "sizes_of_the_largest_moments_within_atomic_spheres_μB": {"Ni": 1.76}}, "structure": {"cell": {"a": 5.286, "c": 6.654}, "sites": [["Cs", "1a", 0, 0, 0], ["Ni", "1d", "1/3", "2/3", 0.5], ["Rh", "1f", "2/3", "1/3", 0.5], ["F", "6l", 0.3656, 0.0046, 0.6627]], "relaxed_in": "r²SCAN+U (U = 2.4 eV on Ni)", "starting_structure": "a calculated one from the Alexandria database"}, "ground_state": {"method": "r²SCAN+U", "program": "dft", "energy_above_hull_meV_per_atom": 42, "band_gap_eV": 2.73, "magnetic_order": "ferromagnetic", "kind_of_order_is_decided_in_this_method": false}, "notes_on_the_results": {"notes": ["Both edges belong to the majority spin.", "The remaining notes are on the crystal's structure and ground state.", "The crystal lies 42 meV per atom above another structure of this formula, one built by analogy with a form of CsCuRhF₆, in space group Imma.", "The magnetic order is undecided, since the lowest states are too close to rank with confidence."]}, "run_times": {"this_property": ["HSE06 single point with band energies (9 atoms, 4×4×4 k-mesh, bands at 4 k-points, spin-polarised): 78 s on 16 vCPUs (Intel Xeon)."]}}